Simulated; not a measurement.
{"title": "A matched pair for the selective deposition of Mo: MoCl₅, with EtOH as the inhibitor, on TaN(100) and on SiO₂", "precursor": "MoCl₅ [molybdenum pentachloride]", "inhibitor": "EtOH [ethanol]", "co-reactant": "H₂ [hydrogen]", "series": ["Selective deposition: MoCl₅ [molybdenum pentachloride], after EtOH [ethanol], on two surfaces. The first is each member in turn, and the second is amorphous SiO₂ with 4.1 OH per nm²", "Selective deposition: MoCl₅ [molybdenum pentachloride], after each inhibitor, on two surfaces. The first is bare cubic TaN(100), distorted, and the second is amorphous SiO₂ with 4.1 OH per nm²"], "method": "Plane-wave PAW DFT, on periodic slabs. Learned potentials quenched any glass and proposed the poses and paths, and r²SCAN+rVV10 refined the lowest, so it gives the structures, bond lengths and charges. The other functionals' energies are single points on those structures, with hybrids only where the slab has a gap. A lower pose or path may exist, and only a few sorts of first reaction were searched. On a layer those were up to three sorts at what is left of the surface, and one attack on the inhibitor.", "known_errors": "Such calculations failed our test of whether they predict a measured selectivity. A kinetic rule, which we fixed beforehand, turned their energies into a call of growth on one surface, on the other, or with no selectivity. It was right for 22 of 50 published cases (44%), where always saying “no selectivity” is right for 25. Of the 25 selective cases it got 6 and had 3 backwards, and it called 9 of the other 25 selective. Where all the functionals agreed it was right for 19 of 38. On 24 further cases it got 11, as does that same guess. This tests the slabs, the energies and that rule together, and says nothing of any one energy's accuracy. The simpler comparisons of rates that are given here weren't tested themselves, and neither they nor the methods' agreement should be read as a forecast of whether or where a film grows. Each surface is one small, ideal patch, which is taken to stay as it is. A rate is that of the most reactive site that was found, however scarce, so a face with few such sites can seem as reactive as one with many. Steps, grain boundaries, dirt, later reactions, the precursor's decomposition in the gas and the growth of nuclei are left out, so a ratio of first steps' rates isn't a film's selectivity. This method's transition states missed our check against measurements: r²SCAN+rVV10 put 18 of 19, mostly of small molecules on silicon and metals, lower against the gas than experiments do, and was off by 0.38 eV on average (76% of their mean size, or 3.7 decades in a rate at 250 °C), and rev-vdW-DF2 by 0.30 eV (59%). A second check judged r²SCAN+rVV10's mean errors by pass marks that we fixed beforehand. Its measurements are mostly of small molecules, and its desorptions mostly of weakly bound ones, near 200 K. The 55 free-energy barriers to desorption from metals were 22% off, mostly too high, which passes, but is no better than guessing one value for all (rev-vdW-DF2 was 30% off, mostly too low, and misses). Without Au and Ag r²SCAN+rVV10's error is 32%, which would miss. The 31 on bare oxides and graphite were 18% off, which passes (rev-vdW-DF2 was 29% off, and misses). The 20 prefactors of desorption were 1.5 decades off, mostly too high, which only just passes, but is no better than guessing one value for all. The 16 free-energy barriers to a first reaction on metals were 26% off, mostly too low, which misses (rev-vdW-DF2 was 26% off, mostly too low, and misses). The 14 free-energy barriers to a layer's decomposition on metals were 51% off, mostly too high, which misses, and is no better than guessing one value for all (rev-vdW-DF2 was 50% off, and misses). The worst was four times too high, in a perfect layer that left its fragments no free site, and 3 more layers gave no value. The 10 chances that a precursor reacts at a collision were 4.2 decades off, too high in 8, which misses, and is no better than guessing one value for all (rev-vdW-DF2 was 4.0 decades off, too high in 8, and misses). About half of those references are our estimates from the dose that saturates a face, whereas the calculation is for its best site. The 12 chances that H₂ or CH₄ reacts at a collision with a metal were 1.6 decades off, too high in 12, which passes (rev-vdW-DF2 was 1.0 decades off, too high in 10, and passes). The 43 full layers' densities were 27% off, which misses. On metals the outcome was right for 42 of 43 molecules that react on heating, and 18 of 27 that leave whole, which misses. Another 5 of its slowest cases hadn't ended. No rate was checked for a precursor of Mo, Ru or Hf, on a native oxide, or for any precursor on a layer. The TaN(100) slab isn't in its lowest form. The values here count from the slab as it was prepared, unless they say otherwise. We didn't test whether a state has taken a lower form. Our TaN(100) has only three planes, which may be too few. The SiO₂ slab isn't in its lowest form. The values here count from the slab as it was prepared, unless they say otherwise.", "definitions": "Energies are electronic ones, in eV, with no zero-point term. A binding energy, a top and a reaction energy count from the surface and the molecule apart, and are negative where they lie lower. A reaction's top is its highest saddle, or what stands in for one, and its products may lie higher still. Its barrier is that top above the whole molecule's bound state, as it's given. No barrier was searched between that state and the gas or a path's start, so the desorption barrier is taken as the binding's size. A reaction's values are those of the site where its path was followed, and its product may lie lower at another. A table of the fastest reaction's rates takes each method's own fastest at each temperature. But on a layer each reaction's way in from the gas was followed too, and gives the top where it's the harder step. A layer's loss counts from the intact layer, with any co-reactant apart. It's that of one of the better-held molecules, so a weaker one may go sooner, and the last ones later. A method that has no value for it is given r²SCAN+rVV10's in the fates. Those and the uptakes are a freshly dosed layer's, before any co-reactant. A star marks what is bound to the surface, and ·H a molecule or ligand that has taken up a hydrogen.", "rates": {"about": "Rates are by transition-state theory, from each named method's energies on r²SCAN+rVV10's structures, with a value for each temperature. The spread is the range of the methods' logarithms. rev-vdW-DF2 and optB88-vdW are close kin, so their agreement shows little. Gases are ideal, with their translation, rigid rotation, symmetry number and spin. Calculated vibrations are r²SCAN+rVV10's harmonic ones, of the whole molecule and of the surface's light atoms that it engages. A small imaginary one counts as real, and any under 50 cm⁻¹ is raised to that. Vibrations from the clean face are r²SCAN+rVV10's harmonic ones for the same sort of state without the inhibitor, so they leave out any entropy that crowding takes. Estimated vibrations come from a rule of ours, which turns a gas's rigid motions into soft vibrations and is fitted to calculated ones, so their prefactors are only typical ones. On 919 calculated states, most of them outside that fit, it misses the free energy's thermal part by 12% on average (about 13-fold in a rate at 280 °C), and by far more with bulky ligands, so it's shifted to match a like calculated state where there is one. Every site is taken to cover 0.2 nm², to match the calculated one, to ignore its neighbours and to trap each molecule that strikes it while it's empty. Desorption follows from that by detailed balance. “At once” marks a constant over kT/h, about 10¹³ s⁻¹, where this theory fails and no spread is given. A reaction's rate is how fast an unreacted site is converted for good, if that were its only reaction. A product can fall back until its by-product leaves, or until a further step uses it up, which is assumed to take a second. Only the time that a site spends unreacted is counted, so a rate can exceed that step's. A layer's group that leaves as a molecule counts as lost only once it's in the gas. An H atom that splits off an arriving molecule on a metal is assumed not to return. The rate includes the wait for a molecule, so it can't exceed the collisions, and methods that all reach that limit may still differ on the barrier. Tunnelling, other conformers and a weakly bound molecule's free gliding are left out, so the spread isn't the whole error. These are single steps on an ideal face, and not rates of growth.", "celsius": [250, 400, 550], "pressures_Pa": {"precursor": 10, "inhibitor": 100, "co-reactant": 100}}, "surfaces": {"TaN(100)": {"is": "bare cubic TaN(100), distorted", "note": "Real cubic TaN has vacancies. This perfect, thin slab distorts, which lifts one top N in four and lowers the energy by about 0.17 eV for each top Ta. That pattern is this cell's, not a measured one, and an adsorbate can change it.", "work_function_eV": {"r²SCAN+rVV10": 3.34}}, "SiO₂": {"is": "amorphous SiO₂ with 4.1 OH per nm²", "note": "This is one patch of 1.5 nm² of one glass, whose sites differ from each other and from other patches'. It has strained small rings, and hollows about 5 Å deep.", "slab's_band_edges_from_the_vacuum_eV": {"r²SCAN+rVV10": {"highest_filled": -8.15, "lowest_empty": -1.93}, "HSE06-D3(BJ)": {"highest_filled": -9.09, "lowest_empty": -1.75}}}}, "precursor_on_the_clean_surfaces": {"TaN(100)": {"cell": "1.54 nm², 96 atoms before the gas, 3×3 k-points and 510 eV", "doubts": ["Some of these results are doubtful; see the notes after them."], "whole_molecule": {"held_by": "4 bonds between its Cl and the face's Ta and 1 bond between its Mo and the face's N", "shortest_distances_Å": {"its Cl to the face's Ta": 2.41, "its Mo to the face's N": 2.25}, "its_most_stretched_bond": "Mo–Cl, by 12%", "bader_charge_of_the_bound_molecule_e": -1.8, "binding_energy_eV": {"r²SCAN+rVV10": -8.25, "rev-vdW-DF2": -7.06, "optB88-vdW": -7.48, "spread": "1.19 eV (14%)"}, "vibrations": "calculated", "desorption": {"log10_prefactor_per_second_at_400_C": 19.1, "log10_rate_constant_per_second": {"r²SCAN+rVV10": [-59.0, -41.6, -30.5], "rev-vdW-DF2": [-47.5, -32.6, -23.2], "optB88-vdW": [-51.6, -35.8, -25.8], "spread": [11.5, 9.0, 7.3]}}}, "fastest_reaction_by_r²SCAN+rVV10_at_400_C": {"equation": "MoCl₅ → MoCl₄* + Cl*", "doubts": ["Some of these results are doubtful; see the notes after them."], "sort": "scission of its Mo–Cl bond", "lengths_at_its_top_Å": {"Mo–Cl, parting": 3.07}, "bader_charge_of_the_gas's_atoms_at_its_end_e": -2.02, "reaction_energy_eV": {"r²SCAN+rVV10": -8.53, "rev-vdW-DF2": -7.67, "optB88-vdW": -7.77, "spread": "0.86 eV (10%)"}, "vibrations": "calculated and estimated", "log10_prefactor_per_second_at_400_C": 12.7, "notes_on_the_results": {"doubts": ["A constrained structure stands in for its transition state, so its rate is rough. By r²SCAN+rVV10 at 400 °C its product mostly falls back, so its rate rests on the assumed further step, and would be higher if that is quicker."]}}, "notes_on_the_results": {"doubts": ["The face has rearranged under the bound molecule, in that 1 of its Ta–N bonds parted. The binding includes that, and no barrier to it was searched for."]}}, "SiO₂": {"whole_molecule": {"held_by": "1 bond between its Mo and the face's O and 1 hydrogen bond between its Cl and the face's H", "shortest_distances_Å": {"its Mo to the face's O": 2.28, "its Cl to the face's H": 2.11}, "bader_charge_of_the_bound_molecule_e": -0.04, "binding_energy_eV": {"r²SCAN+rVV10": -1.08, "rev-vdW-DF2": -0.9, "optB88-vdW": -1.18, "HSE06-D3(BJ)": -1.15, "spread": "0.28 eV (26%)"}, "vibrations": "calculated", "desorption": {"log10_prefactor_per_second_at_400_C": 17.6, "log10_rate_constant_per_second": {"r²SCAN+rVV10": [8.3, 10.4, 11.7], "rev-vdW-DF2": [10.0, 11.7, 12.8], "optB88-vdW": [7.4, 9.7, 11.1], "HSE06-D3(BJ)": [7.6, 9.9, 11.3], "spread": [2.6, 2.0, 1.7]}}}, "fastest_reaction_by_r²SCAN+rVV10_at_400_C": {"equation": "O–H* + MoCl₅ → O–MoCl₄* + HCl", "doubts": ["Some of these results are doubtful; see the notes after them."], "sort": "exchange of its Cl with the face's O–H", "lengths_at_its_top_Å": {"O–H, parting": 1.83, "H–Cl, forming": 1.31, "Mo–O, forming": 1.96}, "reaction_energy_with_the_by_product_in_the_gas_eV": {"r²SCAN+rVV10": -0.2, "rev-vdW-DF2": -0.15, "optB88-vdW": -0.4, "HSE06-D3(BJ)": -0.35, "spread": "0.25 eV (125%)"}, "the_same_with_the_product_settled_to_a_lower_form_which_the_rates_do_not_use_eV": {"r²SCAN+rVV10": -0.67, "rev-vdW-DF2": -0.5, "optB88-vdW": -0.65, "HSE06-D3(BJ)": -0.72, "spread": "0.22 eV (33%)"}, "desorption_barrier_of_the_by_product_eV": {"r²SCAN+rVV10": 0.34, "rev-vdW-DF2": 0.31, "optB88-vdW": 0.4, "HSE06-D3(BJ)": 0.37, "spread": "0.09 eV (26%)"}, "vibrations": "calculated", "log10_prefactor_per_second_at_400_C": 13.3, "notes_on_the_results": {"doubts": ["Another proposed path, which might be lower, came to nothing in DFT."]}}, "other_reactions": [{"equation": "MoCl₅ → MoCl₄* + Cl*", "no_result": "DFT followed it, but its top, its product or its rate was unsound, so its values are left out. As calculated it wasn't clearly faster than those that are given, though it might be."}]}}, "inhibitor_on_the_clean_surfaces": {"TaN(100)": {"cell": "1.54 nm², 96 atoms before the gas, 3×3 k-points and 540 eV", "doubts": ["Some of these results are doubtful; see the notes after them."], "whole_molecule": {"held_by": "1 bond between its O and the face's Ta and 1 hydrogen bond between its H and the face's N", "shortest_distances_Å": {"its O to the face's Ta": 2.23, "its H to the face's N": 2.07}, "bader_charge_of_the_bound_molecule_e": -0.02, "binding_energy_eV": {"r²SCAN+rVV10": -1.29, "rev-vdW-DF2": -1.09, "optB88-vdW": -1.18, "spread": "0.20 eV (16%)"}, "vibrations": "calculated", "desorption": {"log10_prefactor_per_second_at_400_C": 16.7, "log10_rate_constant_per_second": {"r²SCAN+rVV10": [5.5, 8.0, 9.6], "rev-vdW-DF2": [7.4, 9.5, 10.8], "optB88-vdW": [6.5, 8.8, 10.2], "spread": [1.9, 1.5, 1.2]}}}, "fastest_reaction_by_r²SCAN+rVV10_at_400_C": {"equation": "EtOH → OEt* + H*, by O–H scission, with the H going to the face's N", "doubts": ["Some of these results are doubtful; see the notes after them."], "sort": "scission of its O–H bond at the face's N", "lengths_at_its_top_Å": {"O–H, parting": 1.21, "H–N, forming": 1.34}, "bader_charge_of_the_gas's_atoms_at_its_end_e": -0.3, "vibrations": "calculated", "log10_prefactor_per_second_at_400_C": 12.8, "notes_on_the_results": {"doubts": ["By r²SCAN+rVV10 at 400 °C its H could return within a second, so its rate holds only if that H is carried off."]}}, "other_reactions": [{"equation": "EtOH → OEt* + H*, by O–H scission, on the face's metal atoms"}], "notes_on_the_results": {"doubts": ["The single point of the bound molecule has a force of 0.10 eV/Å, where the run that made its structure had 0.02. That run had no spin, and the single point has moments."]}}, "SiO₂": {"whole_molecule": {"held_by": "1 hydrogen bond between its O and the face's H and 1 hydrogen bond between its H and the face's O", "shortest_distances_Å": {"its O to the face's H": 1.59, "its H to the face's O": 1.91}, "bader_charge_of_the_bound_molecule_e": 0.04, "binding_energy_eV": {"r²SCAN+rVV10": -1.0, "rev-vdW-DF2": -0.98, "optB88-vdW": -1.11, "HSE06-D3(BJ)": -1.01, "ωB97M-V": -0.96, "spread": "0.15 eV (15%)"}, "vibrations": "calculated", "desorption": {"log10_prefactor_per_second_at_400_C": 16.8, "log10_rate_constant_per_second": {"r²SCAN+rVV10": [8.3, 10.2, 11.4], "rev-vdW-DF2": [8.5, 10.4, 11.5], "optB88-vdW": [7.3, 9.4, 10.7], "HSE06-D3(BJ)": [8.2, 10.1, 11.3], "ωB97M-V": [8.7, 10.5, 11.6], "spread": [1.4, 1.1, 0.9]}}}, "fastest_reaction_by_r²SCAN+rVV10_at_400_C": {"equation": "OH* + EtOH → OEt* + H₂O", "doubts": ["Some of these results are doubtful; see the notes after them."], "sort": "condensation of its O–H with the face's O–H group", "lengths_at_its_top_Å": {"O–H, parting": 1.16, "Si–O, forming": 1.79, "H–O, forming": 1.18}, "reaction_energy_with_the_by_product_in_the_gas_eV": {"r²SCAN+rVV10": -0.16, "rev-vdW-DF2": -0.16, "optB88-vdW": -0.21, "HSE06-D3(BJ)": -0.16, "ωB97M-V": -0.19, "spread": "0.05 eV (31%)"}, "desorption_barrier_of_the_by_product_eV": "The products lie under 0.1 eV higher apart than where the path ended, which may be a strained state.", "vibrations": "calculated", "log10_prefactor_per_second_at_400_C": 11.5, "notes_on_the_results": {"doubts": ["A stretch of its way has no located saddle, and a higher one may lie there.", "One of its bonds parts where no saddle was located, so its saddle is that of another stage."]}}, "other_reactions": [{"equation": "EtOH → OEt* + H*, by O–H scission, opening one of the face's Si–O bonds", "notes_on_the_results": {"doubts": ["At 400 °C its product mostly falls back.", "A path with a saddle 0.37 eV lower was passed over, for its poorer product or its other stages."]}}]}}, "inhibitor_layers": {"TaN(100)": {"form": "a layer of C₂H₅O from EtOH, held by O–Ta bonds (EtOH → C₂H₅O* + ½ H₂)", "doubts": ["Some of these results are doubtful; see the notes after them."], "molecules_in_the_cell": 12, "molecules_per_nm2": 7.8, "height_Å": 4.4, "bonds_to_the_face": {"O–Ta": {"for_each_molecule": 1.0, "mean_Å": 1.91}}, "share_of_the_face_hidden_from_above": 1.0, "widest_opening_from_above_Å": 0.0, "widest_opening_with_one_missing_Å": 0.8, "energy_of_adding_the_first_eV": {"r²SCAN+rVV10": -2.03, "rev-vdW-DF2": -1.78, "optB88-vdW": -1.92, "spread": "0.25 eV (12%)"}, "loss_by_heat": {"equation": "C₂H₅O* → C₂H₄ + OH*", "doubts": ["Some of these results are doubtful; see the notes after them."], "reaction_energy_with_the_by_product_in_the_gas_eV": {"r²SCAN+rVV10": 0.6, "rev-vdW-DF2": 0.45, "optB88-vdW": 0.51, "spread": "0.15 eV (25%)"}, "vibrations": "calculated and estimated", "log10_rate_per_molecule_per_second": {"rev-vdW-DF2": [1.8, 4.7, 6.5], "optB88-vdW": [2.6, 5.3, 7.1]}, "notes_on_the_results": {"doubts": ["Its saddle is DFT's version of a proposed path's top, and wasn't joined to the reactants and the product, so a higher one may lie on the way.", "The layer is crowded, in that its weakest molecule gains 0.7 eV less than a lone one in r²SCAN+rVV10. Any one molecule's loss can relieve that, so a fast loss may only thin the layer.", "In the products of C₂H₅O* → C₂H₅* + O* one of the face's Ta atoms has moved 2.7 Å from its site, which their energy includes."]}}, "notes_on_the_results": {"doubts": ["The program warned of the clean slab (uncompensated moments).", "The program warned of the cell with 4 molecules (changed order).", "The single point of the cell with 5 molecules lies 0.05 eV below its relaxation's last energy, so the two are in unlike electronic states.", "The program warned of the cell with 10 molecules (density in vacuum).", "The program warned of the cell with 11 molecules (density in vacuum).", "The single point of the cell with 12 molecules lies 0.05 eV below its relaxation's last energy, so the two are in unlike electronic states.", "The program warned of the cell with 12 molecules (density in vacuum).", "The program warned of the cell with 13 molecules (density in vacuum)."]}}, "SiO₂": {"form": "a layer of C₂H₅O from EtOH, held by O–Si bonds, in place of some of the face's OH (EtOH + OH* → C₂H₅O* + H₂O)", "molecules_in_the_cell": 5, "molecules_per_nm2": 3.4, "height_Å": 2.1, "bonds_to_the_face": {"O–Si": {"for_each_molecule": 1.0, "mean_Å": 1.61}}, "hydrogen_bonds": {"the face's O–H to its O": {"for_each_molecule": 0.2, "mean_Å": 2.04}}, "share_of_the_face_hidden_from_above": 0.62, "widest_opening_from_above_Å": 4.2, "widest_opening_with_one_missing_Å": 4.8, "face's_protons_left_in_the_cell": {"O–H": 1}, "energy_of_adding_the_first_eV": {"r²SCAN+rVV10": -0.2, "rev-vdW-DF2": -0.21, "optB88-vdW": -0.29, "HSE06-D3(BJ)": -0.23, "ωB97M-V": -0.24, "spread": "0.09 eV (45%)"}, "loss_by_heat": {"equation": "C₂H₅O* + H* → EtOH", "doubts": ["Some of these results are doubtful; see the notes after them."], "reaction_energy_with_the_by_product_in_the_gas_eV": {"r²SCAN+rVV10": 2.22, "rev-vdW-DF2": 2.04, "optB88-vdW": 2.22, "HSE06-D3(BJ)": 2.13, "ωB97M-V": 2.23, "spread": "0.19 eV (9%)"}, "vibrations": "calculated", "log10_rate_per_molecule_per_second": {"r²SCAN+rVV10": [-3.4, 0.7, 3.0], "rev-vdW-DF2": [-1.8, 1.7, 3.7], "optB88-vdW": [-3.4, 0.9, 3.3], "HSE06-D3(BJ)": [-2.7, 0.9, 3.1], "ωB97M-V": [-3.6, 0.3, 2.6], "spread": [1.8, 1.4, 1.1]}, "notes_on_the_results": {"doubts": ["Another proposed path, which might be lower, came to nothing in DFT.", "The step C₂H₅O* + H* → EtOH uses up a cell's 1 remaining acidic H, so by itself it can take at most 1 of its 5 molecules, and only thins the layer."]}}, "loss_by_H₂": {"equation": "C₂H₅O* + H₂ → EtOH + H*", "doubts": ["Some of these results are doubtful; see the notes after them."], "reaction_energy_with_the_by_product_in_the_gas_eV": {"r²SCAN+rVV10": 1.33, "rev-vdW-DF2": 1.22, "optB88-vdW": 1.37, "HSE06-D3(BJ)": 1.21, "ωB97M-V": 1.31, "spread": "0.16 eV (12%)"}, "vibrations": "calculated", "log10_rate_per_molecule_per_second": {"r²SCAN+rVV10": [-17.4, -12.7, -9.7], "rev-vdW-DF2": [-16.9, -12.3, -9.4], "optB88-vdW": [-17.4, -12.7, -9.7], "HSE06-D3(BJ)": [-17.2, -12.5, -9.5], "ωB97M-V": [-18.4, -13.4, -10.3], "spread": [1.5, 1.1, 0.9]}, "notes_on_the_results": {"doubts": ["One of its bonds parts where no saddle was located, so its saddle is that of another stage."]}}, "notes_on_the_results": {"doubts": ["By r²SCAN+rVV10 this form wouldn't be taken up in 100 s at 100 Pa and then stay for a second, between 100 and 300 °C, so the layer may not form."]}}}, "precursor_on_a_full_layer": {"TaN(100)": {"note": "These take the layer as given, though r²SCAN+rVV10 doesn't show it to stay at 250 or 400 or 550 °C.", "cell": "1.54 nm², with 192 atoms in the slab and its layer, 3×3 k-points and a cutoff of 540 eV", "doubts": ["Some of these results are doubtful; see the notes after them."], "whole_molecule": {"held_by": "the charge that it has traded with the surface, with no bond or hydrogen bond, going by distances", "shortest_distances_Å": {"its Cl to an inhibitor's H": 2.7}, "height_of_its_Mo_above_the_undisturbed_layer's_highest_heavy_atom_Å": 3.5, "bader_charge_of_the_bound_molecule_e": -0.75, "binding_energy_eV": {"r²SCAN+rVV10": -1.61, "rev-vdW-DF2": -1.21, "optB88-vdW": -1.51, "spread": "0.40 eV (25%)"}, "vibrations": "estimated", "desorption": {"log10_prefactor_per_second_at_400_C": 16.8, "log10_rate_constant_per_second": {"r²SCAN+rVV10": [2.7, 5.9, 7.9], "rev-vdW-DF2": [6.6, 8.9, 10.3], "optB88-vdW": [3.7, 6.7, 8.5], "spread": [3.9, 3.0, 2.4]}}}, "notes_on_the_results": {"doubts": ["The bound precursor is partly or wholly an ion, with no bond to the face or the layer. Such ions repel, so this binding holds only for about one to a cell, and doesn't show that they would fill the sites. No hybrid checked that transfer of charge, which semilocal functionals tend to overstate."]}}, "SiO₂": {"note": "These take the layer as given, though r²SCAN+rVV10 doesn't show it to stay at 250 or 400 or 550 °C.", "not_searched": ["The clean face's reaction MoCl₅ → MoCl₄* + Cl* wasn't searched here."], "whole_molecule": {"held_by": "no bond or hydrogen bond, going by distances", "shortest_distances_Å": {"its Cl to an inhibitor's H": 2.81}, "height_of_its_Mo_above_the_undisturbed_layer's_highest_heavy_atom_Å": 0.0, "bader_charge_of_the_bound_molecule_e": 0.0, "binding_energy_eV": {"r²SCAN+rVV10": -0.63, "rev-vdW-DF2": -0.55, "optB88-vdW": -0.85, "HSE06-D3(BJ)": -0.81, "spread": "0.30 eV (48%)"}, "vibrations": "estimated", "desorption": {"log10_prefactor_per_second_at_400_C": 16.5, "log10_rate_constant_per_second": {"r²SCAN+rVV10": [11.9, 13.0, "at once"], "rev-vdW-DF2": [12.6, "at once", "at once"], "optB88-vdW": [9.7, 11.2, 12.2], "HSE06-D3(BJ)": [10.1, 11.6, 12.4], "spread": [2.9, null, null]}}}, "fastest_reaction_by_r²SCAN+rVV10_at_400_C": {"equation": "[C₂H₅O]* + MoCl₅ → Cl* + [C₂H₅O]MoCl₄, where the inhibitor's group is in square brackets", "sort": "an attack at the O that anchors the inhibitor, with a ligand going to the face's Si", "lengths_at_its_top_Å": {"Mo–Cl, parting": 2.57, "O–Si, parting": 2.4, "Mo–O, forming": 1.91, "Cl–Si, forming": 2.2}, "reaction_energy_with_the_by_product_in_the_gas_eV": {"r²SCAN+rVV10": -0.01, "rev-vdW-DF2": 0.01, "optB88-vdW": 0.09, "HSE06-D3(BJ)": -0.03, "spread": "0.12 eV"}, "desorption_barrier_of_the_by_product_eV": {"r²SCAN+rVV10": 0.77, "rev-vdW-DF2": 0.71, "optB88-vdW": 1.03, "HSE06-D3(BJ)": 0.89, "spread": "0.32 eV (42%)"}, "vibrations": "calculated and estimated", "log10_prefactor_per_second_at_400_C": 11.1}, "other_reactions": [{"equation": "O–H* + MoCl₅ → O–MoCl₄* + HCl", "doubts": ["Some of these results are doubtful; see the notes after them."], "r²SCAN+rVV10": {"reaction_energy_with_the_by_product_in_the_gas_eV": 0.05}, "notes_on_the_results": {"doubts": ["Other bonds changed too, or an inhibitor was pushed up, and the energies include that."]}}]}}, "precursor_on_a_layer_with_one_molecule_missing": {"TaN(100)": {"note": "These take the layer as given, though r²SCAN+rVV10 doesn't show it to stay at 250 or 400 or 550 °C.", "cell": "1.54 nm², with 184 atoms in the slab and its layer, 3×3 k-points and a cutoff of 540 eV", "doubts": ["Some of these results are doubtful; see the notes after them."], "whole_molecule": {"held_by": "the charge that it has traded with the surface, with no bond or hydrogen bond, going by distances", "shortest_distances_Å": {"its Mo to an inhibitor's H": 2.97}, "height_of_its_Mo_above_the_undisturbed_layer's_highest_heavy_atom_Å": 2.9, "bader_charge_of_the_bound_molecule_e": -0.81, "binding_energy_eV": {"r²SCAN+rVV10": -1.82, "rev-vdW-DF2": -1.39, "optB88-vdW": -1.68, "spread": "0.43 eV (24%)"}, "vibrations": "estimated", "desorption": {"log10_prefactor_per_second_at_400_C": 16.8, "log10_rate_constant_per_second": {"r²SCAN+rVV10": [0.7, 4.3, 6.6], "rev-vdW-DF2": [4.9, 7.6, 9.2], "optB88-vdW": [2.0, 5.3, 7.4], "spread": [4.2, 3.3, 2.6]}}}, "note_on_the_rates": "They take the molecule to wait as the bound ion, whose coverage isn't known. An empty site's rate, which is an upper limit, has a log10 of 3.8 at 400 °C in r²SCAN+rVV10.", "notes_on_the_results": {"doubts": ["The bound precursor is partly or wholly an ion, with no bond to the face or the layer. Such ions repel, so this binding holds only for about one to a cell, and doesn't show that they would fill the sites. No hybrid checked that transfer of charge, which semilocal functionals tend to overstate."]}}, "SiO₂": {"note": "These take the layer as given, though r²SCAN+rVV10 doesn't show it to stay at 250 or 400 or 550 °C.", "not_searched": ["The clean face's reaction MoCl₅ → MoCl₄* + Cl* wasn't searched here."], "whole_molecule": {"held_by": "bonding of its Mo to the face's O", "shortest_distances_Å": {"its Mo to the face's O": 2.25}, "height_of_its_Mo_above_the_undisturbed_layer's_highest_heavy_atom_Å": 1.5, "bader_charge_of_the_bound_molecule_e": -0.09, "binding_energy_eV": {"r²SCAN+rVV10": -1.08, "rev-vdW-DF2": -0.94, "optB88-vdW": -1.16, "HSE06-D3(BJ)": -1.12, "spread": "0.22 eV (20%)"}, "vibrations": "estimated", "desorption": {"log10_prefactor_per_second_at_400_C": 17.6, "log10_rate_constant_per_second": {"r²SCAN+rVV10": [7.7, 9.9, 11.3], "rev-vdW-DF2": [9.0, 11.0, 12.2], "optB88-vdW": [6.9, 9.3, 10.8], "HSE06-D3(BJ)": [7.4, 9.7, 11.1], "spread": [2.1, 1.7, 1.4]}}}, "other_reactions": [{"equation": "[C₂H₅O]* + MoCl₅ → Cl* + [C₂H₅O]MoCl₄, where the inhibitor's group is in square brackets", "r²SCAN+rVV10": {"reaction_energy_with_the_by_product_in_the_gas_eV": -0.03}}]}}, "comparison": {"about": "These are calculated steps on ideal slabs, and no forecast of whether or where a film grows, even where the methods agree. A rule that we built on such steps called 22 of 50 published cases of selective deposition rightly (44%), where always saying “no selectivity” gets 25. What follows comes from the same states as the rates above. The precursor's uptake is how often an empty site gains it for at least a second. Where the bound molecule stays that long, every collision is assumed to count, less any that a calculated saddle before that state turns back. Otherwise it's the collisions times the chance of its likeliest reaction that leaves its central atom there. It has a range where a product can fall back or carry that atom off, or where the whole molecule, if it ignored its neighbours, would fill most sites but leaves within a second, as the further step that uses that state up takes a second or no time. Where r²SCAN+rVV10 has a by-product leave within that second, its calculated exit is the further step, and gives no range. By our own criterion the inhibitor stays where a lone molecule takes the layer's form within 100 s at 100 Pa, and then can't return to the gas within a second. A form that loses an H to a metal, or an acidic one to a bare metallic nitride's N or a metal's adsorbed O (whose hop to the metal is assumed), stays instead unless it's over 0.2 eV uphill in free energy, with that H adsorbed or gone as H₂ at 0.1 Pa, and always where we lack the H's energy. The layer is then taken to be complete, unless heat removes one of its molecules, or takes one over the top of a scission on a metal (other than a β hydrogen's), within a second, which may only thin it, and the precursor then has no rate. Nor has it where a form that wouldn't last crosses such a top, or loses one of two fragments other than H, sooner than it returns to the gas. Otherwise, where no form stays the surface is taken to be clean, though a few molecules may still break there, and where only another form does, whose layer wasn't calculated, the precursor has no rate. A layer is full by our own cut-off on what a further molecule gains, and a missing molecule's site is as it was before the inhibitor came. Further bonds, cross-links and reactions of a molecule's leftover ligands are left out, and only a few sorts of loss were searched. A form that has given off a by-product is assumed not to return, though on a hydroxylated oxide it might, by taking a neighbouring OH's proton.", "the_inhibitor's_fate": {"TaN(100)": {"r²SCAN+rVV10": ["thins or decomposes", "thins or decomposes", "thins or decomposes"], "rev-vdW-DF2": ["thins or decomposes", "thins or decomposes", "thins or decomposes"], "optB88-vdW": ["thins or decomposes", "thins or decomposes", "thins or decomposes"]}, "SiO₂": {"r²SCAN+rVV10": ["reacts too slowly to stay", "is thinned by heat", "is thinned by heat"], "rev-vdW-DF2": ["reacts too slowly to stay", "reacts too slowly to stay", "is thinned by heat"], "optB88-vdW": ["reacts too slowly to stay", "is thinned by heat", "is thinned by heat"], "HSE06-D3(BJ)": ["reacts too slowly to stay", "reacts too slowly to stay", "reacts too slowly to stay"], "ωB97M-V": ["reacts too slowly to stay", "reacts too slowly to stay", "reacts too slowly to stay"]}}, "log10_of_the_precursor's_uptake_on_TaN(100)_over_that_on_SiO₂": {"without the inhibitor": {"r²SCAN+rVV10": [1.0, 1.8, 2.2], "rev-vdW-DF2": [2.0, 2.5, 2.8], "optB88-vdW": [0.0, 0.4, 1.0], "spread": [2.0, 2.1, 1.8]}}, "at_400_C": {"without the inhibitor": "By r²SCAN+rVV10, on TaN(100) the precursor binds by 8.3 eV and stays, and is assumed to be taken up at every collision, which is an upper limit, as any barrier on its way in is left out. On TaN(100) the face has to rearrange to reach its bound state. On SiO₂ the precursor is taken up by reacting (O–H* + MoCl₅ → O–MoCl₄* + HCl), at about 10^2 s⁻¹. On SiO₂ that reaction may have an easier way than the one that is given, so the rate may be too low. Its calculated uptake is at least tenfold faster on TaN(100) by r²SCAN+rVV10 and rev-vdW-DF2, but within tenfold on the two by optB88-vdW. It's over 1 s⁻¹ on both by all 3 methods."}}, "run_times": {"about": "Measured hours of all the calculations that this pair draws on, most of which other records share. A card is a GPU.", "programs": ["dft", "dft", "PET-MAD-S 1.6.0", "dft-python", "simple-dftd3 1.7"], "r²SCAN+rVV10": {"core_hours": 8430.49}, "rev-vdW-DF2": {"core_hours": 384.8}, "optB88-vdW": {"core_hours": 361.1}, "HSE06-D3(BJ)": {"core_hours": 1.73, "card_hours": 0.27}, "ωB97M-V": {"core_hours": 0.88, "card_hours": 0.2}, "searches, and other runs": {"core_hours": 2042.81, "card_hours": 0.26}}}